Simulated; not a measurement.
{"formula": "EuTe", "space_group": "Fm-3m", "property": "the elastic constants, and the bulk, shear and Young's moduli, in a hybrid", "method": {"name": "small strains in a hybrid, starting from the crystal as relaxed in B3LYP", "program": "dft", "run_in": "B3LYP", "as_run": ["The DFT code strained the relaxed crystal in B3LYP. Its stresses aren't corrected for its coarse k-mesh, since r²SCAN may not hold this insulator's state."], "in_general": "The crystal is strained slightly along each independent direction, in the hybrid that relaxed it and its own magnetic order. Each cell's atoms are relaxed on a coarse k-mesh, and r²SCAN's change of stress on a fine one corrects for that, except in a magnetic or correlated insulator, or where a strain nearly closes r²SCAN's gap. The moduli are Hill's means at 0 K. The DFT code relaxes the crystal and each strained cell's atoms, and gives the stresses. Our own scripts combine them and fit the constants."}, "caution": "Some of these results are doubtful; see the notes after them.", "values": {"bulk_modulus_in_GPa": 32, "shear_modulus_in_GPa": 22, "Young's_modulus_in_GPa": 53}, "structure": {"cell": {"a": 6.737}, "sites": [["Eu", "4a", 0, 0, 0], ["Te", "4b", 0.5, 0.5, 0.5]], "relaxed_in": "B3LYP", "starting_structure": "a measured one from the Crystallography Open Database"}, "notes_on_the_results": {"notes": ["The DFT code strained the relaxed crystal in B3LYP. Its stresses aren't corrected for its coarse k-mesh, since r²SCAN may not hold this insulator's state.", "Elastic constants in GPa (atoms relaxed under strains of about 1%, averaged over magnetic domains): C₁₁ = 74.6, C₁₂ = 10.8, C₄₄ = 16.8.", "A polycrystal, by Hill's mean: bulk modulus 32.1 GPa, shear modulus 21.8 GPa, Young's modulus 53.3 GPa, Poisson's ratio 0.22."]}, "run_times": {"this_calculation": ["B3LYP relaxation in a fixed cell for the elastic constants, 5 runs (4 atoms, 64 k-points, spin-polarised, 1 step): 55 s to 2.3 min each on 16 vCPUs (AMD EPYC), summing to 8.3 min."]}}